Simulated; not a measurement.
{"formula": "C14H10N2O", "space_group": "P2_1", "property": "band gap", "method": {"name": "HSE06, without phonons or spin–orbit coupling, but for the values that name the coupling", "program": "dft", "known_error": ""}, "notes": ["HSE06's band edges were sought on its k-mesh, at points where the ground state's bands lie at or near their edges, and where its own levels pointed to a narrower gap. So a place that symmetry doesn't fix is usually taken from those bands, and is only rough.", "Coordinates of k are in the reciprocal axes of the conventional cell."], "structure": {"cell": {"a": 4.566, "b": 15.547, "c": 7.613, "beta": 92.39}, "sites": [["C", "2a", 0.0255, 0, 0.1648], ["C", "2a", 0.0467, 0.7127, 0.3074], ["C", "2a", 0.1178, 0.0392, 0.3259], ["C", "2a", 0.1574, 0.0247, 0.0089], ["C", "2a", 0.134, 0.7438, 0.146], ["C", "2a", 0.1653, 0.7479, 0.4612], ["C", "2a", 0.1937, 0.434, 0.8427], ["C", "2a", 0.3326, 0.1034, 0.3257], ["C", "2a", 0.371, 0.0875, 0.0105], ["C", "2a", 0.3425, 0.8082, 0.1367], ["C", "2a", 0.3763, 0.8129, 0.4532], ["C", "2a", 0.4545, 0.1273, 0.1697], ["C", "2a", 0.4911, 0.3467, 0.3897], ["C", "2a", 0.4708, 0.8438, 0.2906], ["H", "2a", 0.1124, 0.1613, 0.6875], ["H", "2a", 0.0875, 0.9932, 0.8869], ["H", "2a", 0.0341, 0.7174, 0.0259], ["H", "2a", 0.1436, 0.4703, 0.5498], ["H", "2a", 0.0963, 0.7256, 0.5878], ["H", "2a", 0.2466, 0.407, 0.9725], ["H", "2a", 0.4052, 0.1321, 0.4496], ["H", "2a", 0.4036, 0.8317, 0.0093], ["H", "2a", 0.4757, 0.1054, 0.8907], ["H", "2a", 0.379, 0.6771, 0.8284], ["O", "2a", -0.0064, 0.5162, 0.5217], ["N", "2a", 0.3179, 0.4081, 0.702], ["N", "2a", 0.3781, 0.3722, 0.261]], "relaxed_in": "r²SCAN+rVV10", "starting_structure": "a measured one from the Crystallography Open Database"}, "values": {"band_gap_eV": 2.96, "gap_type": "indirect, but nearly direct", "valence_top_at": "zone-boundary point k = (0.5, 0, 0)", "conduction_bottom_at": "near k = (0.45, 0.08, −0.38)", "least_direct_gap_eV": 2.97, "least_direct_gap_at": "near k = (0.47, 0, −0.33)", "band_gap_with_spin_orbit_eV": 2.96}, "ground_state": {"method": "r²SCAN+rVV10", "program": "dft", "energy_above_hull_meV_per_atom": 236, "band_gap_eV": 2.3, "magnetic_order": "none"}, "notes_on_the_results": {"notes": ["Spin–orbit coupling doesn't change the gap in r²SCAN on this structure, and so is taken not to change HSE06's.", "The remaining notes are on the crystal's structure and ground state.", "Its volume ends 9% smaller than in the measured structure from which it began. The calculation leaves out thermal and zero-point expansion."]}, "run_times": {"this_property": ["HSE06 single point with band energies (54 atoms, 20 k-points, bands at 8 k-points): 56 s on 32 vCPUs (Intel Xeon).", "r²SCAN single point, 2 runs (54 atoms): 19 s (20 k-points) and 34 s (80 k-points) on 16 vCPUs (Intel Xeon).", "r²SCAN single point with band energies, 3 runs (54 atoms, 20 k-points): from 16 s (bands at 41 k-points) to 24 s (bands at 20 k-points) on 16 vCPUs, summing to 58 s.", "r²SCAN+SOC single point with band energies (54 atoms, 20 k-points, with a search for the band edges over many further k-points): 2.8 min on 16 vCPUs (Intel Xeon).", "Together these used 1.7 vCPU-hours.", "Of these, the runs added for a study of the band edges with spin–orbit coupling (methods run: r²SCAN, r²SCAN+SOC) used 74 vCPU-minutes.", "A calculation may also rest on runs that weren't added for it."]}}